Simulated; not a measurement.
{"formula": "K2LaSbTe4", "space_group": "P2/m", "property": "orbital make-up of the electronic states", "method": {"name": "r²SCAN+rVV10, with Löwdin's projections of the states", "program": "our DFT code", "known_error": "In our tests on 61 crystals, our DFT code and VASP agreed within 0.05 eV on a centre and 1 point on a share nine times in ten, but another choice of orbitals often changes a share by 10 to 60% of itself, and typically moves a centre by 0.1 eV, or by 0.3 for an early metal's d and 0.7 for a metal's p."}, "notes": ["Our DFT code projects the states on free atoms' orbitals, made orthogonal by Löwdin's method, and our own script averages over energy, so counts and shares are approximate.", "A shell's centre is the mean energy of the middle 80% of its filled states, over all its element's atoms, and its marks are the means around their 10% and 90% points. Its count includes its share of the bonds, so a formally empty shell has one too.", "Energies are from the valence-band top, and states are counted down to −12 eV, or −17 for K 3p, La 5d, Sb 5s, Sb 5p, Te 5s and Te 5p. A shell may have gaps between its marks, so its centre is a mean and needn't be a level. Weight in a distant band can pull a mark far out, and the centre too.", "The shares of the highest filled and the lowest empty state are means over any states that are degenerate with them. Those within 0.3 eV can differ, since a flatter band nearby can outweigh that state.", "The rest of the states lies in shells that aren't named, such as most elements' outer s, or in no orbital, as between the atoms. Most metals' empty p shells aren't projected on, so their neighbours' counts and shares take in part of that weight.", "The d shell of La is wide enough to take in part of the neighbours' states, so its weight in the filled states can be too high.", "The f shell of La is empty in the free atom, so its count is mixed in from other states, and its weight in the filled states depends much on the projection.", "These states are calculated without spin–orbit coupling, which would split Sb 5p and Te 5p.", "The remaining notes are on the crystal's structure and ground state.", "The gap in r²SCAN+rVV10 is typically 20 to 30% too narrow, by our tests.", "With spin–orbit coupling a gap in r²SCAN+rVV10 is usually too narrow, so it needn't be nearer the real one than the gap without."], "values": {"filled_shells": {"K 3p": {"electrons_per_atom": 6.0, "centre_eV": -13.65, "lower_mark_eV": -13.9, "upper_mark_eV": -13.4}, "La 5d": {"electrons_per_atom": 1.8, "centre_eV": null, "lower_mark_eV": null, "upper_mark_eV": -0.7}, "La 4f": {"electrons_per_atom": 0.2, "centre_eV": -0.75, "lower_mark_eV": -3.2, "upper_mark_eV": -0.3}, "Sb 5s": {"electrons_per_atom": 2.0, "centre_eV": -8.2, "lower_mark_eV": -11.2, "upper_mark_eV": -1.3}, "Sb 5p": {"electrons_per_atom": 2.6, "centre_eV": null, "lower_mark_eV": null, "upper_mark_eV": -2.0}, "Te 5s": {"electrons_per_atom": 1.8, "centre_eV": -9.98, "lower_mark_eV": -10.9, "upper_mark_eV": -8.4}, "Te 5p": {"electrons_per_atom": 4.7, "centre_eV": -1.39, "lower_mark_eV": -3.2, "upper_mark_eV": -0.4}}, "shares_within_0.3_eV_of_the_valence_band_top_percent": {"Te 5p": 78, "Sb 5s": 12, "La 5d": 5, "La 4f": 2, "Sb 5p": 1, "the rest": 3}, "shares_within_0.3_eV_of_the_conduction_band_bottom_percent": {"Sb 5p": 52, "Te 5p": 21, "Te 5s": 9, "La 5d": 3, "La 4f": 2, "the rest": 13}, "shares_of_the_highest_filled_state_percent": {"Te 5p": 80, "Sb 5s": 15, "La 4f": 2, "the rest": 3}, "shares_of_the_lowest_empty_state_percent": {"Sb 5p": 56, "Te 5s": 12, "Te 5p": 10, "La 5d": 5, "the rest": 17}}, "structure": {"cell": {"a": 7.971, "b": 4.571, "c": 8.514, "beta": 108.01}, "sites": [["K", "1a", 0, 0, 0], ["K", "1e", 0.5, 0.5, 0], ["La", "1f", 0, 0.5, 0.5], ["Sb", "1g", 0.5, 0, 0.5], ["Te", "2m", 0.2501, 0, 0.7173], ["Te", "2n", 0.2731, 0.5, 0.2882]], "relaxed_in": "r²SCAN+rVV10", "starting_structure": "a calculated one from the Alexandria database"}, "ground_state": {"method": "r²SCAN+rVV10", "program": "our DFT code", "energy_above_hull_meV_per_atom": 17, "magnetic_order": "none"}, "notes_on_the_results": {"notes": ["Part of La 5d lies far down, among the s bands, which pull its lower mark down to −8.8 eV, and can pull its centre too, which comes out at −2.17 eV, so neither is given as a value.", "Part of Sb 5p lies far down, among the s bands, which pull its lower mark down to −8.1 eV, and can pull its centre too, which comes out at −3.27 eV, so neither is given as a value.", "The highest energy at which K 3p holds most of the states is −13.35 eV, and the next band begins 1.85 eV above that."]}, "run_times": {"this_property": ["Our DFT code, r²SCAN+rVV10 single point with density of states (8 atoms, 72 k-points, 672-point k-mesh for the density of states): 48 s on 16 vCPUs (Intel Xeon)."]}}